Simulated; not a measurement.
{"formula": "Sc3FeAl3Ge2", "space_group": "P-62m", "property": "Bader charges", "method": {"name": "r²SCAN, with Bader's analysis of the density", "program": "our DFT code", "known_error": "In our tests on over 100 crystals, our DFT code's and VASP's mean charges of an element differed by 0.01 e in the median, and by about 0.3 e at most, in perchlorates, where our DFT code's match a calculation with all the electrons."}, "notes": ["A Bader charge is not an oxidation state: in a salt it's usually smaller, and in an alloy it also counts how the atoms share the space.", "Our own script averages the atoms' charges, and gives any maximum of the density on a bond between two like atoms of a non-metal or metalloid to those atoms.", "Electrons between the atoms, as in an electride, count as an atom's unless the density has a maximum there.", "The remaining notes are on the crystal's structure and ground state.", "r²SCAN can give a metal moments that are too large, or that the real one lacks, and can choose the wrong order."], "values": {"mean_charges_e": {"Sc": 1.51, "Fe": -3.2, "Al": 1.15, "Ge": -2.38}, "mean_basin_volumes_Å3": {"Sc": 11.5, "Fe": 27.6, "Al": 10.9, "Ge": 29.2}}, "structure": {"cell": {"a": 6.652, "c": 3.991}, "sites": [["Sc", "3f", 0.408, 0, 0], ["Fe", "1a", 0, 0, 0], ["Al", "3g", 0.7685, 0, 0.5], ["Ge", "2d", "1/3", "2/3", 0.5]], "relaxed_in": "r²SCAN", "starting_structure": "a calculated one from the Open Quantum Materials Database"}, "ground_state": {"method": "r²SCAN", "program": "our DFT code", "energy_above_hull_meV_per_atom": 0, "magnetic_order": "antiferromagnetic"}, "run_times": {"this_property": ["Our DFT code, r²SCAN single point with Bader charges (18 atoms, 448 k-points, spin-polarised): 42 s on 16 vCPUs (AMD EPYC)."]}}